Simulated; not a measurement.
{"formula": "LaPt4Ge12", "space_group": "Im-3", "property": "phonon-limited electrical resistivity", "method": {"name": "Harmonic phonons and their coupling to the electrons by linear response in r²SCAN, without spin–orbit coupling, and then the Boltzmann equation, whose result our own script scales to the converged plasma energy", "program": "dft", "known_error": "In our tests it gave 0.35 to 1.6 times the measured resistivities of 37 compounds, and typically 0.85 times."}, "notes": ["The mesh of phonons stands for a supercell 15 Å wide. The electrons' smearing of 0.4 eV, with which the phonons were calculated, can hide a weak charge-density wave. For the sums over the Fermi surface, the phonons and their coupling were interpolated onto a much denser mesh.", "The mean free path isn't scaled to the converged plasma energy, and its convergence with the mesh for the Fermi surface wasn't checked. With an eighth of the points on the mesh for the Fermi surface, the resistivity comes out within 1%, and the wire's differs by under 1%. The full mesh's density of states is within 3% of the converged one. The phonons' own mesh wasn't refined.", "In our tests on 20 superconductors, λ in r²SCAN was typically 1.5 times the value inferred from experiment."], "caution": "Some of these results are doubtful; see the notes after them.", "structure": {"cell": {"a": 8.659}, "sites": [["La", "2a", 0, 0, 0], ["Pt", "8c", 0.25, 0.25, 0.25], ["Ge", "24g", 0, 0.1508, 0.3554]], "relaxed_in": "r²SCAN", "starting_structure": "a calculated one from the Materials Project"}, "values": {"resistivity_300K_microohm_cm": 96, "resistivity_rise_300K_percent_per_K": 0.35, "resistivity_77K_microohm_cm": 17, "resistivity_of_8nm_wire_along_best_of_three_axes_300K_microohm_cm": 120, "current_weighted_mean_free_path_300K_nm": 2.4, "drude_lifetime_300K_fs": 3.8, "electronic_thermal_conductivity_by_wiedemann_franz_300K_W_per_m_K": 7.6, "plasma_energy_eV": 3.6, "root_mean_square_fermi_speed_1e6_m_per_s": 0.37, "states_of_both_spins_at_fermi_level_per_eV_per_atom": 0.71, "electron_phonon_coupling_lambda": 1.24, "transport_electron_phonon_coupling": 1.21, "phonon_energy_below_which_half_of_the_transport_coupling_lies_meV": 13, "phonon_energy_below_which_half_of_the_resistivity_at_77K_lies_meV": 9.1}, "ground_state": {"method": "r²SCAN", "program": "dft", "energy_above_hull_meV_per_atom": 10, "magnetic_order": "none"}, "notes_on_the_results": {"notes": ["The density of states is averaged over much less than 0.1 eV, and a mean over that range differs from it.", "In μΩ cm, the resistivity is 1207 times the transport coupling, λ_tr, over the square of the plasma energy in eV, times 0.97 for how fully 300 K excites the phonons, and times 0.90 for the rest: the current favours the states that scatter least, and the bands change within kT of the Fermi level. The rise with temperature and the value at 77 K are by Ziman's formula, which at 77 K lay 10 to 80% above the full Boltzmann equation in our tests.", "The mean free path is so short that a real crystal's resistivity would begin to saturate, below the value given. The wire is a square one along an edge of the cubic cell, whose walls scatter every electron diffusely. Wires in other directions may differ: in our two tests on cubic metals, they gave up to 7% more in NiAl, and about twice as much in ReO₃.", "The Fermi level lies on a narrow peak, where the density of states is 48% above its mean over about 0.2 eV either way. The smeared phonons don't feel that peak, and scattering would wash it out, so λ may be too high. Spin–orbit coupling is left out, which may matter with Pt."]}, "run_times": {"this_property": ["r²SCAN single point, 2 runs (17 atoms): 9 s (3×3×3 k-mesh) and 47 s (256 k-points) on 4 vCPUs (Intel Xeon).", "r²SCAN relaxation (17 atoms, 5×5×5 k-mesh, 2 steps): 7 s on 16 vCPUs (Intel Xeon).", "r²SCAN DFPT electron–phonon coupling with its ground state, Boltzmann resistivity and Eliashberg equations (17 atoms, 4×4×4 k-mesh, 2×2×2 q-mesh, 12×12×12 fine k- and q-mesh): 20 min on 60 vCPUs (Intel Xeon).", "Together these used 20 vCPU-hours."]}}